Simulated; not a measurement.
{"formula": "Y2Sc6Zr", "space_group": "P-62m", "property": "Bader charges", "method": {"name": "r²SCAN, with Bader's analysis of the density", "program": "our DFT code", "known_error": "In our tests on over 100 crystals, our DFT code's and VASP's mean charges of an element differed by 0.01 e in the median, and by about 0.3 e at most, in perchlorates, where our DFT code's match a calculation with all the electrons."}, "notes": ["Sites are numbered by element in the order of the structure's list, and are given only where an element's atoms differ by 0.05 e or more.", "A Bader charge is not an oxidation state: in a salt it's usually smaller, and in an alloy it also counts how the atoms share the space.", "Our own script averages the atoms' charges, and gives any maximum of the density on a bond between two like atoms of a non-metal or metalloid to those atoms.", "The remaining notes are on the crystal's structure and ground state.", "r²SCAN can give a metal moments that are too large, or that the real one lacks, and can choose the wrong order."], "caution": "Some of these results are doubtful; see the notes after them.", "values": {"mean_charges_e": null}, "structure": {"cell": {"a": 9.115, "c": 3.287}, "sites": [["Y", "2c", "1/3", "2/3", 0], ["Sc", "3f", 0.2986, 0, 0], ["Sc", "3g", 0.6627, 0, 0.5], ["Zr", "1b", 0, 0, 0.5]], "relaxed_in": "r²SCAN", "starting_structure": "a calculated one from the Alexandria database"}, "ground_state": {"method": "r²SCAN", "program": "our DFT code", "energy_above_hull_meV_per_atom": 80, "magnetic_order": "ferrimagnetic"}, "notes_on_the_results": {"notes": ["A run for this analysis departs from the ground state's: a moment differs by 0.37 μB. So one of the two isn't converged, or they are in different states. For that reason its figures, which follow, don't count as the crystal's values.", "Bader charges, in e, as each element's mean: Y −0.47, Sc +0.55 and Zr −2.38.", "Where an element's atoms differ, their charges by site are: Sc1 +0.73 and Sc2 +0.38.", "The atoms' regions have mean volumes, in Å³, of: Y 34.4, Sc 20.8 and Zr 42.7.", "The remaining notes are on the crystal's structure and ground state.", "In its magnetic order, a distortion shifts atoms by up to 0.02 Å, which is averaged out in the structure that is given."]}, "run_times": {"this_property": ["Our DFT code, r²SCAN single point with Bader charges, 2 runs (9 atoms, 384 k-points, spin-polarised): 4.5 to 5.2 min each on 16 vCPUs (Intel Xeon)."]}}